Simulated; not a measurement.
{"formula": "Ba4GeAs4", "space_group": "P-43n", "property": "orbital make-up of the electronic states", "method": {"name": "r²SCAN+rVV10, with Löwdin's projections of the states", "program": "our DFT code", "known_error": "In our tests on 61 crystals, our DFT code and VASP agreed within 0.05 eV on a centre and 1 point on a share nine times in ten, but another choice of orbitals often changes a share by 10 to 60% of itself, and typically moves a centre by 0.1 eV, or by 0.3 for an early metal's d and 0.7 for a metal's p."}, "notes": ["Our DFT code projects the states on free atoms' orbitals, made orthogonal by Löwdin's method, and our own script averages over energy, so counts and shares are approximate.", "A shell's centre is the mean energy of the middle 80% of its filled states, over all its element's atoms, and its marks are the means around their 10% and 90% points. Its count includes its share of the bonds, so a formally empty shell has one too.", "Energies are from the valence-band top, and states are counted down to −17 eV. A shell may have gaps between its marks, so its centre is a mean and needn't be a level. Weight in a distant band can pull a mark far out, and the centre too.", "The shares of the highest filled and the lowest empty state are means over any states that are degenerate with them. Those within 0.3 eV can differ, since a flatter band nearby can outweigh that state.", "The rest of the states lies in shells that aren't named, such as most elements' outer s, or in no orbital, as between the atoms. Most metals' empty p shells aren't projected on, so their neighbours' counts and shares take in part of that weight.", "The empty d shell of Ba is projected on for the shares, and not for the counts.", "The d shell of Ba is wide enough to take in part of the neighbours' states, so its weight in the filled states can be too high.", "These states are calculated without spin–orbit coupling, which would split Ba 5p.", "The remaining notes are on the crystal's structure and ground state.", "The gap in r²SCAN+rVV10 is typically 20 to 30% too narrow, by our tests."], "values": {"filled_shells": {"Ba 5p": {"electrons_per_atom": 6.0, "centre_eV": -13.07, "lower_mark_eV": -13.4, "upper_mark_eV": -12.4}, "Ge 4s": {"electrons_per_atom": 1.3, "centre_eV": -8.98, "lower_mark_eV": -12.7, "upper_mark_eV": -6.5}, "Ge 4p": {"electrons_per_atom": 2.6, "centre_eV": null, "lower_mark_eV": null, "upper_mark_eV": -2.5}, "As 4s": {"electrons_per_atom": 1.7, "centre_eV": -9.4, "lower_mark_eV": -11.6, "upper_mark_eV": -6.3}, "As 4p": {"electrons_per_atom": 4.5, "centre_eV": -1.25, "lower_mark_eV": -3.8, "upper_mark_eV": -0.3}}, "shares_within_0.3_eV_of_the_valence_band_top_percent": {"As 4p": 83, "Ba 5d": 13, "the rest": 4}, "shares_within_0.3_eV_of_the_conduction_band_bottom_percent": {"Ba 5d": 58, "As 4p": 24, "Ge 4s": 8, "Ge 4p": 2, "As 4s": 1, "the rest": 7}, "shares_of_the_highest_filled_state_percent": {"As 4p": 90, "Ba 5d": 6, "the rest": 4}, "shares_of_the_lowest_empty_state_percent": {"Ba 5d": 60, "As 4p": 25, "Ge 4s": 6, "Ge 4p": 2, "As 4s": 1, "the rest": 6}}, "structure": {"cell": {"a": 13.398}, "sites": [["Ba", "8e", 0.1437, 0.1437, 0.1437], ["Ba", "24i", 0.0969, 0.3563, 0.8685], ["Ge", "2a", 0, 0, 0], ["Ge", "6c", 0.25, 0.5, 0], ["As", "8e", 0.3936, 0.3936, 0.3936], ["As", "24i", 0.1053, 0.3507, 0.6145]], "relaxed_in": "r²SCAN+rVV10", "starting_structure": "a measured one from the Crystallography Open Database"}, "ground_state": {"method": "r²SCAN+rVV10", "program": "our DFT code", "energy_above_hull_meV_per_atom": 0, "magnetic_order": "none"}, "notes_on_the_results": {"notes": ["Part of Ge 4p lies far down, among the s bands, which pull its lower mark down to −10.5 eV, and can pull its centre too, which comes out at −4.56 eV, so neither is given as a value.", "The highest energy at which Ba 5p holds most of the states is −12.86 eV, and the next band begins 1.50 eV above that."]}, "run_times": {"this_property": ["Our DFT code, r²SCAN+rVV10 single point with density of states, 2 runs (72 atoms, 3×3×3 k-mesh, 5×5×5 k-mesh for the density of states): 18 to 19 min each on 16 vCPUs (AMD EPYC).", "Of these, the runs added for the analysis of the shells (methods run: r²SCAN+rVV10) used 5.1 vCPU-hours.", "Of these, the runs added for the analysis of the band edges (methods run: r²SCAN+rVV10) used 4.7 vCPU-hours.", "A calculation may also rest on runs that weren't added for it."]}}